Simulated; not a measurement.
{"formula": "SrYAl3O7", "space_group": "Cmm2", "property": "second-order optical susceptibility", "method": {"name": "r²SCAN perturbation theory to third order, for the electrons at low frequency with the ions held", "program": "The DFT code, with our own scripts for the figures over directions", "known_error": "In our tests on 17 crystals with gaps over 1.5 eV in r²SCAN, a main entry was typically 15% from the one measured with infrared light and at worst 3 times it, in NaNO₂, and small entries were far rougher."}, "notes": ["The response has local fields but no excitons, and keeps r²SCAN's own gap, which is about 5.0 eV on its k-mesh, though a mesh can miss the band edges.", "d is half of χ⁽²⁾, in Voigt's notation with x, y and z along a, b and c. Symmetry, and Kleinman's at low frequency, gives the entries that aren't listed, and all change sign in the inverted crystal.", "A powder's d is Kurtz and Perry's root mean square over orientations, which ignores phase matching. The largest d is a size, without its sign.", "Miller's ratio is the powder's d over the cube of the mean linear susceptibility.", "The remaining notes are on the crystal's structure and ground state.", "The gap in r²SCAN is typically 20 to 30% too narrow, by our tests."], "structure": {"cell": {"a": 10.906, "b": 11.109, "c": 5.118}, "sites": [["Sr", "4e", 0, 0.1611, 0], ["Y", "4d", 0.3405, 0, 0.0268], ["Al", "4c", 0.25, 0.25, 0.4998], ["Al", "4d", 0.1498, 0, 0.47], ["Al", "4e", 0, 0.3601, 0.5496], ["O", "2a", 0, 0, 0.3583], ["O", "2b", 0, 0.5, 0.7127], ["O", "4d", 0.1628, 0, 0.8054], ["O", "4e", 0, 0.3746, 0.2106], ["O", "8f", 0.1257, 0.2897, 0.6952], ["O", "8f", 0.2203, 0.122, 0.3034]], "relaxed_in": "r²SCAN", "starting_structure": "a calculated one from the Materials Project"}, "values": {"powder_d_pm_per_V": 0.26, "largest_d_with_pump_and_harmonic_polarised_alike_pm_per_V": 0.35, "light_polarised_for_that_d": "at θ = 42° from z and φ = 0° from x", "d_pm_per_V": {"d32": 0.31, "d33": -0.28, "d31": -0.23}, "refractive_indices_for_light_polarised": {"along a": 1.762, "along b": 1.734, "along c": 1.742}, "miller_ratio_pm_per_V": 0.03}, "ground_state": {"method": "r²SCAN", "program": "dft", "energy_above_hull_meV_per_atom": 18, "magnetic_order": "none"}, "run_times": {"this_property": ["r²SCAN DFPT Raman tensors and χ⁽²⁾ with their ground state (24 atoms, 12 k-points, 36-point k-mesh for the density and further k-points of its own for the field's response): 57 s on 16 vCPUs (AMD EPYC)."]}}